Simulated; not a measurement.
{"formula": "V2IrPt5", "space_group": "Amm2", "property": "orbital make-up of the electronic states", "method": {"name": "r²SCAN, with Löwdin's projections of the states", "program": "our DFT code", "known_error": "In our tests on 61 crystals, our DFT code and VASP agreed within 0.05 eV on a centre and 1 point on a share nine times in ten, but another choice of orbitals often changes a share by 10 to 60% of itself, and typically moves a centre by 0.1 eV, or by 0.3 for an early metal's d and 0.7 for a metal's p."}, "notes": ["Our DFT code projects the states on free atoms' orbitals, made orthogonal by Löwdin's method, and our own script averages over energy, so counts and shares are approximate.", "A shell's centre is the mean energy of the middle 80% of its filled states, over all its element's atoms, and its marks are the means around their 10% and 90% points. Its count includes its share of the bonds, so a formally empty shell has one too.", "Energies are from the Fermi level, and states are counted down to −12 eV, or −17 for V 3d. A shell may have gaps between its marks, so its centre is a mean and needn't be a level. Weight in a distant band can pull a mark far out, and the centre too.", "Densities of states are of both spins, and are converged to about 5%, except beside narrow peaks and in dips. Those at the Fermi level are averaged over about 0.1 eV, so beside a steep edge they take in its tail.", "The rest of the states lies in shells that aren't named, such as most elements' outer s, or in no orbital, as between the atoms. Most metals' empty p shells aren't projected on, so their neighbours' counts and shares take in part of that weight.", "These states are calculated without spin–orbit coupling, which would split Ir 5d and Pt 5d.", "The remaining notes are on the crystal's structure and ground state.", "r²SCAN can give a metal moments that are too large, or that the real one lacks, and can choose the wrong order."], "caution": "The crystal's structure or ground state is in some doubt; see the notes after the results.", "values": {"filled_shells": {"V 3d": {"electrons_per_atom": 3.8, "centre_eV": -2.48, "lower_mark_eV": -5.9, "upper_mark_eV": -0.4}, "Ir 5d": {"electrons_per_atom": 7.9, "centre_eV": -3.42, "lower_mark_eV": -6.3, "upper_mark_eV": -0.9}, "Pt 5d": {"electrons_per_atom": 8.9, "centre_eV": -4.06, "lower_mark_eV": -6.5, "upper_mark_eV": -1.3}}, "states_at_the_fermi_level_per_eV_per_atom": 0.98, "mean_states_per_eV_per_atom_in_ranges_from_the_fermi_level": {"−1.5 to 0 eV": 0.82, "−0.3 to 0 eV": 0.99, "0 to 0.3 eV": 0.9, "0 to 1.5 eV": 1.12}, "shares_at_the_fermi_level_percent": {"Pt 5d": 50, "V 3d": 30, "Ir 5d": 14, "the rest": 6}, "states_at_the_fermi_level_per_eV_per_atom_of_its_element": {"V 3d": 1.19, "Ir 5d": 1.07, "Pt 5d": 0.79}}, "structure": {"cell": {"a": 4.464, "b": 5.464, "c": 9.553}, "sites": [["V", "2a", 0, 0, 0], ["V", "2b", 0.5, 0, 0.3405], ["Ir", "2a", 0, 0, 0.5014], ["Pt", "2b", 0.5, 0, 0.8407], ["Pt", "4d", 0, 0.2452, 0.2529], ["Pt", "4e", 0.5, 0.25, 0.0856]], "relaxed_in": "r²SCAN", "starting_structure": "a calculated one from the Open Quantum Materials Database"}, "ground_state": {"method": "r²SCAN", "program": "our DFT code", "energy_above_hull_meV_per_atom": 59, "magnetic_order": "ferrimagnetic", "kind_of_order_is_decided_in_this_method": false}, "notes_on_the_results": {"notes": ["Within 1.5 eV of the Fermi level the density of states, per eV and atom and averaged over about 0.1 eV, is highest (1.31) at +1.35 eV. Within 1.5 eV of the Fermi level it is lowest (0.63) at −0.60 eV.", "The remaining notes are on the crystal's structure and ground state.", "The magnetic order is undecided, since the lowest states are too close to rank with confidence."]}, "run_times": {"this_property": ["Our DFT code, r²SCAN single point with density of states (32 atoms, 112 k-points, 672-point k-mesh for the density of states, spin-polarised): 21 min on 16 vCPUs (AMD EPYC)."]}}